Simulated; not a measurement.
{"formula": "Na3Sc2USe6", "space_group": "C2/m", "property": "orbital make-up of the electronic states", "method": {"name": "r²SCAN, with Löwdin's projections of the states", "program": "our DFT code", "known_error": "In our tests on 61 crystals, our DFT code and VASP agreed within 0.05 eV on a centre and 1 point on a share nine times in ten, but another choice of orbitals often changes a share by 10 to 60% of itself, and typically moves a centre by 0.1 eV, or by 0.3 for an early metal's d and 0.7 for a metal's p."}, "notes": ["Our DFT code projects the states on free atoms' orbitals, made orthogonal by Löwdin's method, and our own script averages over energy, so counts and shares are approximate.", "A shell's centre is the mean energy of the middle 80% of its filled states, over all its element's atoms, and its marks are the means around their 10% and 90% points. Its count includes its share of the bonds, so a formally empty shell has one too.", "In reality the 5f states of U are much changed by spin–orbit coupling and by correlation, which are left out, so their figures are only a rough guide.", "The shares of the highest filled and the lowest empty state are means over any states that are degenerate with them. Those within 0.3 eV can differ, since a flatter band nearby can outweigh that state.", "The rest of the states lies in shells that aren't named, such as most elements' outer s, or in no orbital, as between the atoms. Most metals' empty p shells aren't projected on, so their neighbours' counts and shares take in part of that weight.", "The d shells of Sc and U are wide enough to take in part of the neighbours' states, so their weight in the filled states can be too high.", "These states are calculated without spin–orbit coupling, which would split Se 4p.", "The remaining notes are on the crystal's structure and ground state.", "A partly filled 5f shell has several states in r²SCAN, and a calculation can end in one that is up to 0.1 eV per atom above the lowest, with another gap and another ranking of the magnetic orders.", "The ground state's moments on uranium are the spins alone, without the orbital moments that spin–orbit coupling brings. The real moments on uranium, and their order, may be quite different, or they may vanish.", "r²SCAN puts the filled 5f levels of uranium too high and the empty ones too low, so the real gap may be much wider than r²SCAN's.", "With spin–orbit coupling a gap in r²SCAN is usually too narrow, so it needn't be nearer the real one than the gap without.", "r²SCAN can choose the wrong magnetic order, or give one to a crystal that really has none."], "structure": {"cell": {"a": 6.998, "b": 12.131, "c": 7.301, "beta": 108.75}, "sites": [["Na", "2a", 0, 0, 0], ["Na", "4g", 0, 0.3365, 0], ["Sc", "4h", 0, 0.1673, 0.5], ["U", "2d", 0, 0.5, 0.5], ["Se", "4i", 0.2237, 0, 0.7256], ["Se", "8j", 0.2513, 0.3241, 0.725]], "relaxed_in": "r²SCAN", "starting_structure": "a calculated one from the Alexandria database"}, "values": {"filled_shells": {"Sc 3d": {"electrons_per_atom": 1.6, "centre_eV": null, "lower_mark_eV": null, "upper_mark_eV": -2.2}, "U 6d": {"electrons_per_atom": 2.1, "centre_eV": null, "lower_mark_eV": null, "upper_mark_eV": -3.0}, "U 5f": {"electrons_per_atom": 3.2, "centre_eV": -0.29, "lower_mark_eV": -2.4, "upper_mark_eV": -0.1}, "Se 4p": {"electrons_per_atom": 4.9, "centre_eV": -3.55, "lower_mark_eV": -4.8, "upper_mark_eV": -2.4}}, "shares_within_0.3_eV_of_the_valence_band_top_percent": {"U 5f": 90, "Sc 3d": 6, "Se 4p": 3, "the rest": 1}, "shares_within_0.3_eV_of_the_conduction_band_bottom_percent": {"Sc 3d": 62, "U 6d": 18, "Se 4p": 7, "U 5f": 4, "the rest": 8}, "shares_of_the_highest_filled_state_percent": {"U 5f": 90, "Se 4p": 8, "Sc 3d": 1}, "shares_of_the_lowest_empty_state_percent": {"Sc 3d": 63, "U 6d": 22, "Se 4p": 6, "the rest": 9}, "other_spins_edge_below_the_valence_band_top_eV": 1.86, "other_spins_edge_above_the_conduction_band_bottom_eV": 0.17, "top_and_bottom_have_opposite_spins": false}, "ground_state": {"method": "r²SCAN", "program": "our DFT code", "energy_above_hull_meV_per_atom": 13, "magnetic_order": "ferromagnetic"}, "notes_on_the_results": {"notes": ["Part of Sc 3d lies far down, among the s bands, which pull its lower mark down to −8.9 eV, and can pull its centre too, which comes out at −3.69 eV, so neither is given as a value.", "Part of U 6d lies far down, among the s bands, which pull its lower mark down to −13.7 eV, and can pull its centre too, which comes out at −5.28 eV, so neither is given as a value.", "Energies are from the valence-band top, and states are counted down to −12 eV, or −17 for Sc 3d, U 6d and Se 4p. A shell may have gaps between its marks, so its centre is a mean and needn't be a level. Weight in a distant band can pull a mark far out, and the centre too."]}, "run_times": {"this_property": ["Our DFT code, r²SCAN single point with density of states (12 atoms, 5×5×5 k-mesh, 800-point k-mesh for the density of states, spin-polarised): 6.4 min on 16 vCPUs (Intel Xeon)."]}}